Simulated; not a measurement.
{"formula": "Ca2ZnSi2O7", "space_group": "P-42_1m", "property": "Seebeck coefficient against doping and temperature", "of": {"carriers": "holes"}, "method": {"name": "Boltzmann equation at a constant relaxation time, on HSE06's bands with spin–orbit coupling, as our own script fitted them to its levels and r²SCAN's", "program": "The DFT code and BoltzTraP2 26.3.1"}, "notes": ["BoltzTraP2 interpolated the bands from 85 k-points that symmetry leaves distinct, and misses further points near the edges by about 2 meV.", "Each mass is that of one parabolic band with as many holes and the same conductivity or Seebeck coefficient.", "The values without an axis are for grains of all orientations side by side.", "While one sign of carrier conducts, the coefficient depends on how the relaxation time changes with energy, and not on its length. The second set of values has scattering in proportion to the density of states, which in doped crystals missed measurements by more, nearly always falling short, and sometimes had the wrong sign.", "Doping only moves the Fermi level in the static crystal's bands, which is crude at 10²¹ per cm³. Phonon drag and polarons are left out, and whether the crystal can be so doped or so heated isn't calculated.", "The remaining notes are on the crystal's structure and ground state.", "The gap in r²SCAN is typically 20 to 30% too narrow, by our tests."], "caution": "Some of these results are doubtful; see the notes after them.", "structure": {"cell": {"a": 7.81, "c": 4.992}, "sites": [["Ca", "4e", 0.1681, 0.6681, 0.4967], ["Zn", "2a", 0, 0, 0], ["Si", "4e", 0.359, 0.859, 0.066], ["O", "2c", 0, 0.5, 0.8167], ["O", "4e", 0.3584, 0.8584, 0.746], ["O", "8f", 0.0823, 0.1852, 0.7796]], "relaxed_in": "r²SCAN", "starting_structure": "a measured one from the Crystallography Open Database"}, "values": {"net_doping_per_cm3": [1e+18, 1e+19, 1e+20, 1e+21], "seebeck_coefficient_microvolt_per_K": {"300 K": [659, 461, 267, 103], "600 K": [747, 549, 352, 164], "900 K": [792, 593, 395, 201]}, "seebeck_coefficient_with_scattering_by_density_of_states_microvolt_per_K": {"300 K": [600, 402, 212, 60], "600 K": [690, 492, 296, 113], "900 K": [739, 541, 343, 152]}, "seebeck_coefficient_by_axis_microvolt_per_K": {"a": {"300 K": [656, 458, 263, 97], "600 K": [743, 545, 348, 162], "900 K": [795, 597, 400, 208]}, "c": {"300 K": [660, 462, 269, 106], "600 K": [749, 551, 354, 166], "900 K": [790, 591, 393, 198]}}, "conductivity_over_relaxation_time_1e18_per_ohm_m_s": {"300 K": [0.0085, 0.085, 0.84, 7.5], "600 K": [0.0071, 0.071, 0.7, 6.4], "900 K": [0.0057, 0.057, 0.56, 5.2]}, "conductivity_over_relaxation_time_by_axis_1e18_per_ohm_m_s": {"a": {"300 K": [0.0047, 0.046, 0.46, 3.9], "600 K": [0.0038, 0.038, 0.37, 3.3], "900 K": [0.003, 0.03, 0.3, 2.7]}, "c": {"300 K": [0.016, 0.16, 1.6, 15], "600 K": [0.014, 0.14, 1.4, 13], "900 K": [0.011, 0.11, 1.1, 10]}}, "fermi_level_below_the_valence_band_top_eV": {"300 K": [-0.13, -0.07, -0.01, 0.09], "600 K": [-0.33, -0.21, -0.09, 0.06], "900 K": [-0.55, -0.37, -0.19, 0.01]}, "conductivity_mass_in_electron_masses": {"300 K": [3.3, 3.3, 3.4, 3.8], "600 K": [4.0, 4.0, 4.0, 4.4], "900 K": [4.9, 4.9, 5.0, 5.4]}, "seebeck_mass_in_electron_masses": {"300 K": [3.6, 3.6, 3.6, 3.7], "600 K": [3.6, 3.6, 3.6, 3.5], "900 K": [3.4, 3.4, 3.3, 3.2]}, "highest_power_factor_over_relaxation_time_1e10_W_per_m_K2_s": {"300 K": 8.3, "600 K": 17, "900 K": 21}, "doping_at_that_power_factor_per_cm3": {"300 K": 5e+20, "600 K": 1e+21, "900 K": 1e+21}, "seebeck_coefficient_at_that_power_factor_microvolt_per_K": {"300 K": 140, "600 K": 167, "900 K": 201}, "gap_of_these_bands_eV": 5.92}, "ground_state": {"method": "r²SCAN", "program": "dft", "energy_above_hull_meV_per_atom": 8, "magnetic_order": "none"}, "notes_on_the_results": {"notes": ["The bands are r²SCAN's, corrected by a fit to HSE06's own levels at 37 k-points. Near the edges the fit misses a point that is left out of it by about 4 meV, on average.", "The bands have a gap of 5.92 eV, against a gap of 4.73 eV in r²SCAN with spin–orbit coupling.", "Within 0.3 eV of their top, the valence bands have maxima at Z (one valley), at R (2 valleys, 0.10 eV lower), at Z (one valley, 0.21 eV lower) and at A (one valley, shared by 3 bands of one spin, 0.27 eV lower). Valleys with a barrier of under 15 meV between them count as one. Where the coupling parts the spins, a valley that is named for a point may lie beside it.", "The highest power factor is sought among the dopings of 10¹⁷ to 10²¹ per cm³ that give the coefficient the carriers' own sign, and leave the Fermi level within 0.5 eV of the gap. At 900 K it is still rising at one of those limits."], "on_the_method": {"known_error": "In our only tests with gaps over 1 eV in r²SCAN, on three oxides and TiCoSb, whose gaps reach 2.2 eV, it fell short of all 14 measured coefficients, typically by a third."}}, "run_times": {"this_property": ["r²SCAN+SOC single point with band energies, 5 runs (24 atoms, 45 k-points): from 28 s (bands at 7 k-points) to 88 s (bands at 70 k-points) on 16 vCPUs (AMD EPYC), summing to 3.9 min.", "Gaussian-process model of a hybrid's correction to the bands, 3 runs: 1 to 2 s each on 4 vCPUs (Intel Xeon), summing to 4 s.", "HSE06+SOC single point with band energies, 3 runs (24 atoms, 16 k-points, light settings): from 3.1 min (bands at 9 k-points) to 4.1 min (bands at 12 k-points) on 32 vCPUs (AMD EPYC), summing to 11 min.", "BoltzTraP2, band interpolation and Boltzmann transport (24 atoms, 32 bands, 85 irreducible k-points): 7 s on 4 vCPUs (Intel Xeon).", "BoltzTraP2, band interpolation and search for valleys (24 atoms, 32 bands, 85 irreducible k-points): 2 s on 4 vCPUs (Intel Xeon).", "Together these used 6.9 vCPU-hours."]}}